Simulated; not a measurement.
{"formula": "Ag2SO4", "space_group": "Fddd", "property": "Seebeck coefficient against doping and temperature", "of": {"carriers": "holes"}, "method": {"name": "Boltzmann equation at a constant relaxation time, on r²SCAN's bands with spin–orbit coupling", "program": "The DFT code and BoltzTraP2 26.3.1"}, "notes": ["BoltzTraP2 interpolated the bands from 213 k-points that symmetry leaves distinct, and misses further points near the edges by about 1 meV.", "Each mass is that of one parabolic band with as many holes and the same conductivity or Seebeck coefficient.", "The values without an axis are for grains of all orientations side by side.", "While one sign of carrier conducts, the coefficient depends on how the relaxation time changes with energy, and not on its length. The second set of values has scattering in proportion to the density of states, which in doped crystals missed measurements by more, nearly always falling short, and sometimes had the wrong sign.", "Doping only moves the Fermi level in the static crystal's bands, which is crude at 10²¹ per cm³. Phonon drag and polarons are left out, and whether the crystal can be so doped or so heated isn't calculated.", "The remaining notes are on the crystal's structure and ground state.", "r²SCAN puts Cu's and Ag's filled d levels too high, so such a compound's gap is typically 0.8 to 1.5 eV too narrow, and can close."], "caution": "Some of these results are doubtful; see the notes after them.", "values": {"net_doping_per_cm3": [1e+18, 1e+19, 1e+20, 1e+21], "seebeck_coefficient_microvolt_per_K": {"300 K": [691, 494, 300, 127], "600 K": [773, 575, 377, 184], "900 K": [809, 611, 412, 215]}, "seebeck_coefficient_with_scattering_by_density_of_states_microvolt_per_K": {"300 K": [597, 400, 215, 83], "600 K": [715, 516, 321, 142], "900 K": [754, 569, 372, 180]}, "seebeck_coefficient_by_axis_microvolt_per_K": {"a": {"300 K": [694, 496, 302, 128], "600 K": [772, 574, 376, 182], "900 K": [806, 608, 410, 212]}, "b": {"300 K": [684, 487, 293, 119], "600 K": [769, 570, 373, 182], "900 K": [811, 614, 415, 220]}, "c": {"300 K": [694, 496, 303, 131], "600 K": [777, 579, 381, 187], "900 K": [810, 612, 414, 216]}}, "conductivity_over_relaxation_time_1e18_per_ohm_m_s": {"300 K": [0.013, 0.13, 1.3, 11], "600 K": [0.01, 0.1, 1.0, 9.4], "900 K": [0.0083, 0.083, 0.82, 7.7]}, "conductivity_over_relaxation_time_by_axis_1e18_per_ohm_m_s": {"a": {"300 K": [0.016, 0.16, 1.6, 15], "600 K": [0.013, 0.13, 1.3, 12], "900 K": [0.01, 0.1, 1.0, 9.6]}, "b": {"300 K": [0.009, 0.09, 0.88, 7.5], "600 K": [0.0068, 0.068, 0.67, 6.1], "900 K": [0.0054, 0.054, 0.54, 5.0]}, "c": {"300 K": [0.014, 0.14, 1.4, 12], "600 K": [0.011, 0.11, 1.1, 10], "900 K": [0.0092, 0.092, 0.91, 8.6]}}, "undoped_seebeck_coefficient_microvolt_per_K": {"900 K": -698}, "undoped_seebeck_coefficient_with_scattering_by_density_of_states_microvolt_per_K": {"900 K": -930}, "undoped_seebeck_coefficient_by_axis_microvolt_per_K": {"a": {"900 K": -590}, "b": {"900 K": -785}, "c": {"900 K": -713}}, "undoped_conductivity_over_relaxation_time_1e18_per_ohm_m_s": {"900 K": 0.00035}, "undoped_conductivity_over_relaxation_time_by_axis_1e18_per_ohm_m_s": {"a": {"900 K": 0.00032}, "b": {"900 K": 0.00033}, "c": {"900 K": 0.00041}}, "undoped_carriers_of_each_sign_per_cm3": {"900 K": 5500000000000000.0}, "fermi_level_below_the_valence_band_top_eV": {"300 K": [-0.14, -0.08, -0.01, 0.07], "600 K": [-0.34, -0.22, -0.1, 0.03], "900 K": [-0.57, -0.39, -0.21, -0.02]}, "conductivity_mass_in_electron_masses": {"300 K": [2.2, 2.2, 2.2, 2.5], "600 K": [2.7, 2.7, 2.8, 3.0], "900 K": [3.4, 3.4, 3.4, 3.7]}, "seebeck_mass_in_electron_masses": {"300 K": [4.6, 4.6, 4.7, 4.9], "600 K": [4.4, 4.4, 4.3, 4.2], "900 K": [3.8, 3.8, 3.8, 3.7]}, "highest_power_factor_over_relaxation_time_1e10_W_per_m_K2_s": {"300 K": 19, "600 K": 32, "900 K": 36}, "doping_at_that_power_factor_per_cm3": {"300 K": 7e+20, "600 K": 1e+21, "900 K": 1e+21}, "seebeck_coefficient_at_that_power_factor_microvolt_per_K": {"300 K": 154, "600 K": 184, "900 K": 215}, "gap_of_these_bands_eV": 1.67}, "structure": {"origin_choice": 2, "cell": {"a": 5.573, "b": 10.963, "c": 12.541}, "sites": [["Ag", "16f", 0.125, 0.4263, 0.125], ["S", "8a", 0.125, 0.125, 0.125], ["O", "32h", 0.0267, 0.2955, 0.4436]], "relaxed_in": "r²SCAN", "starting_structure": "a measured one from the Crystallography Open Database"}, "ground_state": {"method": "r²SCAN", "program": "dft", "energy_above_hull_meV_per_atom": 0, "magnetic_order": "none"}, "notes_on_the_results": {"notes": ["The bands have a gap of 1.67 eV, against a gap of 1.69 eV without spin–orbit coupling.", "Within 0.3 eV of their top, the valence bands have maxima at a point near k = (0, 0, 0.83) (2 valleys), at the zone-boundary point k = (0, 0, 1) (one valley, 0.02 eV lower) and at a point near k = (0.65, 0.01, 0.01) (2 valleys, 0.25 eV lower). Here k is in the reciprocal axes of the conventional cell. Valleys with a barrier of under 15 meV between them count as one.", "At 900 K and light doping, the undoped crystal's own electrons and holes shrink the second set's values, which then hang on the gap.", "The undoped values hang on the gap, and the coefficient above all on the assumption that electrons and holes have the same relaxation time. At 900 K they hold only for a perfect crystal, since a real one's defects can outnumber so few carriers. At 900 K the coefficient can be tens of μV/K off, since the sums count no state over 18 kT from the Fermi level. At 300 and 600 K the gap is too wide for the sums to give them.", "The highest power factor is sought among the dopings of 10¹⁷ to 10²¹ per cm³ that give the coefficient the carriers' own sign, and leave the Fermi level within 0.5 eV of the gap. At 600 and 900 K it is still rising at one of those limits.", "The remaining notes are on the crystal's structure and ground state.", "Its cell's b ends 7% longer than in the measured structure from which it began, which is beyond the usual error."], "on_the_method": {"known_error": "In our only tests with gaps over 1 eV in r²SCAN, on three oxides and TiCoSb, whose gaps reach 2.2 eV, it fell short of all 14 measured coefficients, typically by a third."}}, "run_times": {"this_property": ["r²SCAN+SOC single point with band energies, 3 runs (14 atoms, 4×4×4 k-mesh): from 17 s (bands at 51 k-points) to 37 s (bands at 149 k-points) on 16 vCPUs (AMD EPYC), summing to 73 s.", "BoltzTraP2, band interpolation and Boltzmann transport (14 atoms, 10 bands, 213 irreducible k-points): 5 s on 4 vCPUs (Intel Xeon).", "BoltzTraP2, band interpolation and search for valleys (14 atoms, 10 bands, 213 irreducible k-points): 2 s on 4 vCPUs (Intel Xeon).", "Together these used 20 vCPU-minutes."]}}